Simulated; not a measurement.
{"formula": "LaCrO3", "space_group": "Pnma", "property": "dielectric response", "method": {"name": "r²SCAN+U (U = 1 eV on Cr) finite displacements for the vibrations and the Born charges, by forces and Berry phases, and HSE06 perturbation theory for the electronic permittivity, at 0 K, in its magnetic order", "program": "dft", "known_error": "In our tests of this method on magnetic insulators in which HSE06 gave a value, most of them with a U, the electronic permittivity was typically 5% from the measured one (12 crystals, whose mean errors reached 10%), and the static one typically 7% (15, many measured at room temperature, whose mean errors reached 21%)."}, "notes": ["Perturbation theory here doesn't take r²SCAN with spin, so the electronic permittivity is HSE06's, on the same structure.", "The indices and the reflectance, at normal incidence, hold well below the gap and above the vibrations, and the polarisability is by Clausius and Mossotti's relation. A single permittivity is a mean over directions, and the single index and the reflectance follow from the mean electronic permittivity. The principal indices are listed lowest first, and the birefringence is their spread.", "Tensors have x along a and y in the plane of a and b, and a Born tensor is that of the atom at its site's listed position, with a row for each direction of the field. An element's sites are numbered in the structure's order.", "The listed frequencies are harmonic, at Γ and transverse, with each degenerate set given once. Stability away from Γ wasn't calculated.", "The remaining notes are on the crystal's structure and ground state.", "In our tests on oxides, the gap in r²SCAN with a U missed measured ones by 0.5 eV on average, and was about as often too wide as too narrow.", "r²SCAN+U can choose the wrong magnetic order, or give one to a crystal that really has none."], "values": {"static_permittivity": 21.9, "electronic_permittivity": 4.92, "ionic_permittivity": 16.9, "refractive_index": 2.22, "principal_refractive_indices": [2.207, 2.213, 2.232], "birefringence": 0.025, "reflectance_below_the_gap": 0.143, "electronic_polarisability_Å3_per_formula_unit": 7.97, "static_permittivity_tensor": [[23.6, 0, 0], [0, 21.0, 0], [0, 0, 21.0]], "electronic_permittivity_tensor": [[4.9, 0, 0], [0, 4.87, 0], [0, 0, 4.98]], "born_charges_e": [{"site": "La", "mean": 4.35, "tensor": [[4.29, 0, 0.15], [0, 4.23, 0], [0.24, 0, 4.54]]}, {"site": "Cr", "mean": 3.48, "tensor": [[3.43, -0.06, 0], [-0.02, 3.49, -0.01], [0.1, 0.12, 3.53]]}, {"site": "O1", "mean": -2.61, "tensor": [[-2.01, 0, -0.13], [0, -3.47, 0], [-0.14, 0, -2.36]]}, {"site": "O2", "mean": -2.61, "tensor": [[-2.86, 0.09, 0.65], [0.1, -2.12, 0], [0.65, -0.02, -2.86]]}], "infrared_active_frequencies_cm-1": [127, 132, 161, 165, 174, 195, 261, 267, 295, 322, 324, 349, 365, 370, 371, 391, 391, 401, 425, 439, 522, 543, 548, 551, 565], "permittivity_that_each_adds": [0.11, 1.09, 3.17, 3.33, 3.02, 0.02, 0.02, 0.01, 0.03, 0.16, 0.0, 0.43, 1.28, 0.15, 0.08, 0.89, 0.07, 1.45, 0.0, 0.02, 0.03, 0.04, 0.6, 0.51, 0.43], "other_optical_frequencies_cm-1": [75, 86, 103, 120, 130, 133, 140, 155, 177, 181, 192, 261, 262, 281, 300, 311, 345, 348, 372, 381, 399, 415, 428, 489, 540, 556, 580, 582, 584, 675, 714, 732], "highest_polar_longitudinal_frequency_cm-1": 718}, "structure": {"cell": {"a": 5.498, "b": 7.776, "c": 5.518}, "sites": [["La", "4c", 0.0242, 0.25, 0.4949], ["Cr", "4a", 0, 0, 0], ["O", "4c", 0.4902, 0.25, 0.5687], ["O", "8d", 0.222, 0.5366, 0.7223]], "relaxed_in": "r²SCAN+U (U = 1 eV on Cr)", "starting_structure": "a measured one from the Crystallography Open Database"}, "ground_state": {"method": "r²SCAN+U", "program": "dft", "energy_above_hull_meV_per_atom": 0, "magnetic_order": "antiferromagnetic"}, "notes_on_the_results": {"notes": ["Of the 16.9 that the ions add to the mean permittivity, 3.33 comes from the vibration at 165 cm⁻¹ (kinetic energy 40% La, 33% O and 27% Cr), 3.17 from that at 161 cm⁻¹ (48% La, 27% O and 24% Cr) and 3.02 from that at 174 cm⁻¹ (41% La, 30% O and 29% Cr). The lowest vibration that adds 0.1 or more is at 127 cm⁻¹ (92% La), and adds 0.11. The polar vibrations' mean frequency, weighted by what each adds and taken over inverse squares, is 194 cm⁻¹.", "The lowest optical vibration's kinetic energy is 81% La and 19% O, and the highest one's 100% O.", "The structure's symmetry forbids piezoelectricity.", "For comparison, the crystal was relaxed again and calculated wholly in PBEsol, with a U of 2.8 eV on Cr. Its volume there is 1.7% smaller. That gives a mean electronic permittivity of 5.98 and a static one of 22.4, with the lowest vibration at 79 cm⁻¹. That relaxation, and any run in PBEsol with phonons or Berry phases, count in this record's times, but not in its values."]}, "run_times": {"this_property": ["r²SCAN+U finite-difference Γ-point phonons with their ground state (20 atoms, 72 k-points, spin-polarised): 13 min on 16 vCPUs (AMD EPYC).", "r²SCAN+U single point with Berry-phase polarisation, 18 runs (20 atoms, 144 k-points, spin-polarised): 70 s to 2.2 min each on 16 vCPUs (AMD EPYC), summing to 34 min.", "HSE06 single point (20 atoms, 24 k-points, spin-polarised): 34 s on 16 vCPUs (AMD EPYC).", "HSE06 DFPT permittivity and Born charges with their ground state (20 atoms, 24 k-points, spin-polarised): 11 min on 32 vCPUs (AMD EPYC).", "PBEsol+U single point (20 atoms, 36 k-points, spin-polarised): 11 s on 4 vCPUs (AMD EPYC).", "PBEsol+U single point (20 atoms, 200 k-points, spin-polarised): 16 s on 16 vCPUs (AMD EPYC).", "PBEsol+U relaxation (20 atoms, 36 k-points, spin-polarised, 6 steps): 17 s on 16 vCPUs (Intel Xeon).", "PBEsol+U single point with band energies, 3 runs (20 atoms, 200 k-points, spin-polarised): from 14 s (bands at 26 k-points) to 25 s (bands at 92 k-points) on 16 vCPUs (AMD EPYC), summing to 54 s.", "PBEsol+U DFPT Γ-point phonons, permittivity and Born charges with their ground state (20 atoms, 72 k-points, 288-point k-mesh for the field's response in a reduced basis, spin-polarised): 23 min on 16 vCPUs (AMD EPYC).", "Together these used 25 vCPU-hours."]}}